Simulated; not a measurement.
{"formula": "ZnS", "space_group": "F-43m", "property": "point defect", "of": {"defect": "Fe on Zn's site"}, "method": {"name": "r²SCAN supercell at one k-point, searched from several starting structures in PBEsol, corrected for its size, and set against HSE06's band edges, with the energies of the states that are stable or nearly so from a larger supercell of 128 atoms", "program": "VASP 6.6.1, with our DFT code for the band edges and the permittivity, and pydefect 0.10.1 for the correction", "known_error": "Twenty-nine levels of Ti to Cu, nearly all in tetrahedral semiconductors, were 0.2 eV from measured ones on average, but both in gaps of over 3.5 eV were 0.8 too high; formation energies were 0.5 eV off for Schottky and Frenkel pairs, nearly all in halides, and a like calculation of neutral oxygen vacancies was 0.8 eV off; those tests had no larger supercell."}, "notes": ["Where Fe has a partly filled d or f shell, its levels are less sure, since r²SCAN misplaces such a shell.", "An electron that might trap itself beside it wasn't sought. Only the nearest neighbours are listed, so longer bonds may be left out. HSE06 often makes so wide a gap too narrow, by a few tenths of an eV or, in the widest, by over 2 eV, so levels may lie further from one edge or both than is given, and one just inside the true gap may be missed. The edges' error also passes into the formation energies of charged states, and of those with a shallow or localised carrier.", "The remaining notes are on the crystal's structure and ground state.", "The gap in r²SCAN is typically 20 to 30% too narrow, by our tests."], "caution": "Some of these results are doubtful; see the notes after them.", "values": {"host_band_gap_eV": 3.37, "stable_charges": [1, 0, -1], "transition_levels": [{"charges": "+1/0", "above_valence_band_eV": 1.09, "below_conduction_band_eV": 2.29}, {"charges": "0/-1", "above_valence_band_eV": 2.88, "below_conduction_band_eV": 0.49}], "formation_energy_with_fermi_level_at_valence_band_top_eV": {"+1": -0.83, "0": 0.26, "-1": 3.14}, "formation_energy_with_fermi_level_in_mid_gap_eV": 0.26, "growth_for_these_energies": {"favours_the_defect": "most", "chemical_potentials_from_elements_at_0_K_eV": {"Fe": 0.0, "Zn": -0.86}, "in_equilibrium_with": ["solid FeS from the Materials Project"]}, "unpaired_electrons": {"+1": 5, "0": 4, "-1": 3}, "capture_of_a_carrier": {"charge_before": 1, "captures": "electron", "zero_phonon_line_eV": 2.28, "relaxation_energy_eV": 0.27, "mean_phonon_energy_meV": 31, "huang_rhys_factor": 8.8, "classical_barrier_to_nonradiative_capture_eV": 3.69, "emission_peak_if_radiative_eV": 2.01, "emission_width_at_300_K_eV": 0.3}}, "measured": ["Measured on ZnS (phase not stated): defect level above the valence band 2.01 eV (for Fe, donor (0/+), substitutional on cation site).", "Measured on ZnS (phase not stated): defect level above the valence band 1.75 eV (for Fe, single donor (0/+))."], "structure": {"cell": {"a": 5.39}, "sites": [["Zn", "4a", 0, 0, 0], ["S", "4c", 0.25, 0.25, 0.25]], "relaxed_in": "r²SCAN", "starting_structure": "a measured one from the Crystallography Open Database"}, "ground_state": {"method": "r²SCAN", "program": "our DFT code", "energy_above_hull_meV_per_atom": 0, "magnetic_order": "none"}, "notes_on_the_results": {"notes": ["Charges from +2 to −2 were calculated, in a supercell of 54 atoms whose images lie 11.4 Å apart. There, at one mean-value k-point, away from Γ, VASP relaxed 23 defect structures with PBEsol, and then, with r²SCAN, the best at each charge that the defect held. A relaxation stops, often at its first step in the second functional, once it is predicted to gain under 4 meV more in the first or 8 meV in the second, and that gain is counted. One that runs out of steps may have up to 50 meV left. The size correction (after Kumagai and Oba) uses a static permittivity of 8.5.", "Aligned by the mean electrostatic potential, HSE06's valence-band top lies 0.46 eV below r²SCAN's, and its conduction-band bottom 0.20 eV above r²SCAN's, whose gap is 2.71 eV with the supercell's settings. Unless it is said below, a deep level stays put while those edges move, so its depth changes by that edge's shift.", "With r²SCAN, VASP also relaxed the states that are stable or nearly so in a larger supercell, of 128 atoms whose images lie 15.2 Å apart, and corrected them likewise. That changed their energies by −0.02 eV at +1, −0.01 eV at 0 and −0.01 eV at −1. The results include those changes, while the structures, the relaxation that follows a capture and any other state's energy are the first cell's. Counting from the valence-band top, the first cell alone gave (+1/0) at 1.07 eV; (0/−1) at 2.89 eV.", "At a charge of 0, with four unpaired electrons and 93% of the atoms' spin on one Fe, it has 4 S at 2.35 Å, where Zn had 4 S at 2.33 Å. At a charge of −1, with three unpaired electrons and 97% of the atoms' spin on one Fe, it has 4 S at 2.32 Å, where Zn had 4 S at 2.33 Å. At a charge of +1, with five unpaired electrons and 84% of the atoms' spin on one Fe, it has 4 S at 2.30 Å, where Zn had 4 S at 2.33 Å.", "At a charge of +1 the defect can capture an electron from the conduction-band bottom, which frees 2.28 eV. The atoms then move, by 1.3 amu^½ Å in mass-weighted distance, and give 0.27 eV to phonons, so the emission peaks at 2.01 eV. Of that relaxation, 0.12 eV is the correction for the cell's size, mostly for the ions' polarisation beyond it. The motion and its forces are only those within the cell. By the forces that set off that motion, the phonons' mean energy is 31 meV, and so the Huang–Rhys factor is 8.8. That makes the band 0.22 eV wide at half its height in the cold, and 0.30 eV at 300 K. The two states' parabolas cross 3.7 eV up, which is the classical barrier to capture without light. Any error in HSE06's gap passes into these energies. Stiff modes rule the phonons' mean energy, so the Huang–Rhys factor is a lower bound. This isn't the light of a transition within Fe's own d or f shells, which wasn't calculated. In our tests in GaN, this method's emission peaks were 0.15 to 0.9 eV too low.", "With the Fermi level at the valence-band top, the formation energy is 0.65 eV at a charge of +2. By these runs that charge is never stable, and in a larger cell the defect may not keep it.", "With the Fermi level less than 0.83 eV above the valence-band top, or less than 0.23 eV below the conduction-band bottom, its energy is below zero, so it would form until it had pushed the Fermi level back."]}, "run_times": {"this_property": ["Our DFT code, r²SCAN single point (2 atoms, 6×6×6 k-mesh): 4 s on 4 vCPUs (AMD EPYC).", "Our DFT code, HSE06 single point (2 atoms, 6×6×6 k-mesh): 4 s on 16 vCPUs (AMD EPYC).", "Our DFT code, r²SCAN single point with band energies (2 atoms, 432 k-points, bands at 4 k-points): 3 s on 4 vCPUs (AMD EPYC).", "Our DFT code, r²SCAN DFPT Γ-point phonons, permittivity and Born charges with their ground state (2 atoms, 7×7×7 k-mesh, 7×7×7 k-mesh for the density and further k-points of its own for the field's response): 7 s on 4 vCPUs (AMD EPYC).", "pydefect, finite-size charge corrections, 28 runs: 2 to 3 s each on 4 vCPUs, summing to 61 s.", "Its runs, timed or not, include those on the perfect crystal, and any on an element, but not those behind its hull of competing phases."]}}